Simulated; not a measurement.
{"film": "amorphous In–Ga–Zn oxide (In:Ga:Zn = 2:1:3)", "defect": "an oxygen vacancy", "method": "Plane-wave PAW DFT in VASP 6.6.1, with the potentials In_d, Ga_d_GW, Zn, O and H, at 450 eV, in a periodic amorphous cell of about 72 metal atoms, made self-consistent at the one k-point (¼, ¼, ¼). Each run begins with a rough one in PBEsol, which in a charged cell gives a BRMIX warning, as it starts from neutral atoms. Every run is a single point at a structure that r²SCAN relaxed in our DFT code, in a cell that a learned potential had quenched. A defect's structure is a minimum from a search about one site. It needn't be the lowest there, nor its charge the stable one. The cell has one defect for about 100 O, and a uniform background cancels any charge. Its O are matched to the perfect film's by the least movement, which also names any vacant site, and a distance from the defect is from the nearest of that site and its H. r²SCAN and LAK are meta-GGAs, and HSE06 is a screened hybrid. A quadrupole coupling, as NMR sees it, is C_Q = eQV_zz/h, where V_zz is the largest principal value in size of the electric field gradient at the nucleus, with the atoms at rest and no spin. η is that tensor's asymmetry, from 0 to 1, and near 1 the sign of C_Q means little. Q is 2.85783 for ²H, −25.58 for ¹⁷O, 772 for ¹¹⁵In, 107 for ⁷¹Ga and 122 for ⁶⁷Zn, in mb (Pyykkö, Mol. Phys. 116, 1328, 2018), the last good to 8%. The cores are frozen, so their polarisation is left out. The atoms described are any H, any hydroxyl's O, the nearest metal to any H on metal and, where electrons are trapped, the nearby metal or pair of metals whose spheres gain most s electrons in r²SCAN. Beside an H, those must also match the metals that hold the electrons in our DFT code. If that leaves no O or no metal, the most changed one is added, which is that within 4 Å whose 1s level the defect moves most, up or down. In, Ga and Zn count as bonded to O within 2.65, 2.35 and 2.5 Å, and to H within 2.45, 2.2 and 2.25, and H to O within 1.3.", "film's_making": "The film is modelled by 7 cubic, periodic and stoichiometric cells of 162 atoms, with no surface and no hydrogen of their own. A learned potential cooled each from a melt, at 10 K/ps from 1,900 to 700 K, at no pressure. 3 more of this film's cells were dropped for beginning to crystallise. r²SCAN relaxed the cells to zero pressure, though a cube keeps a shear stress of about 1 GPa, and aged them: it put a vacancy (neutral, and +2) or a proton at each O, or a hydride beside each metal atom, relaxed, undid that and relaxed again, and kept any form that was over 0.04 eV lower with no O–O or metal–metal bond. A wider search can still find lower ones. A sputtered or ALD film isn't made so, and its structure may differ.", "known_errors": "Against PySCF's r²SCAN with all electrons in 11 small molecules, the gradients at In, Ga and Zn were on average 10 to 12% too small with the usual potentials, and 2 to 4% with semicore ones, which free the next s and p shells. With either they were about 4% too small at O, and 3% too large at H. In four cells of amorphous InGaZnO₄, semicore potentials raised In's by 10%, Ga's by 9% and Zn's by 4%. No value here is corrected for that. In five defects' cells with the usual potentials, a cutoff of 600 eV or four k-points moved an element's in r²SCAN by under 1% on average. No larger cell was tried, and no second code has repeated a film.", "lab_check": "Against seven measured couplings of Zn, Ga and O in crystalline oxides and hydroxides, r²SCAN's median miss was 20%, which misses our bar of 15%, LAK's 20% and HSE06's 18%. r²SCAN's were 20 to 26% too small at three Ga, 43% at the one Zn, and up to 17% too large at three O. With semicore potentials, which we tried afterwards, its median miss was 18%. We found none at In or H, or in a film.", "series": "Quadrupole couplings: oxygen vacancies in amorphous In–Ga–Zn oxide (In:Ga:Zn = 2:1:3)", "cell": {"name": "cell 4, site 84", "atoms_with_no_defect": "In24 Ga12 Zn36 O90", "side_Å": 12.63, "film's_density_g/cm³": 6.06}, "charge": "+2", "metals_about_the_vacant_site_in_the_perfect_film": "InGaZn2", "atoms_within_4_Å_of_the_defect_or_described_below,_by_their_numbers_in_this_cell,_xyz_in_Å": "the vacant site: 0.00 0.00 0.00; Zn 42: 1.55 0.65 -1.26; O 84: -1.85 -0.39 -1.24; Zn 59: -0.15 0.43 2.23; In 14: -0.56 -2.04 -1.05; Ga 32: -1.48 1.40 -1.28; O 75: 0.95 -1.03 -2.11; O 132: 0.20 2.09 -1.48; O 123: 0.05 2.32 1.68; O 151: -2.17 0.44 1.90; O 143: -0.17 -1.59 2.47; O 146: 2.43 1.73 0.13; Zn 57: -2.44 -1.56 1.64; O 81: -1.68 -2.87 0.50; Zn 51: 1.09 3.22 0.28; O 91: 3.25 -1.24 -0.01; O 142: 0.86 -3.44 -0.14; O 94: -2.89 2.08 -0.27; O 155: 1.67 0.20 3.18; Zn 56: 2.99 0.99 1.86; Zn 43: 3.02 -1.22 -1.92; Zn 44: -3.77 0.36 0.60; Zn 53: -0.15 -3.55 1.54; Zn 41: 2.58 -2.91 0.68", "about_this_form": ["A wider search in r²SCAN has since found a lower form at this site and charge."], "nuclei": [{"nucleus": "¹⁷O of atom 75", "is": "the most changed O within 4 Å", "neighbours_(and_how_many_O_each_metal_has)": "Zn at 1.98 Å (4 O), Zn at 1.98 Å (4 O), Zn at 2.09 Å (4 O), In at 2.10 Å (5 O)", "from_the_defect_Å": 2.54, "in_the_perfect_film": "Zn at 1.90 Å (4 O), Zn at 1.93 Å (4 O), In at 2.11 Å (6 O)", "moved_from_there_Å": 0.38, "in_the_perfect_film_in_r²SCAN": {"C_Q_MHz": 3.5, "η": 0.28}, "C_Q_MHz": {"r²SCAN": 4.05, "LAK": 3.8, "HSE06": 4.22}, "η": {"r²SCAN": 0.54, "LAK": 0.61, "HSE06": 0.48}}, {"nucleus": "⁶⁷Zn of atom 59", "is": "the most changed metal within 4 Å", "neighbours": "O at 1.98, 2.04, 2.05 and 2.07 Å; nearest metal Ga at 2.86 Å", "from_the_defect_Å": 2.27, "in_the_perfect_film": "O at 1.95, 2.07, 2.10, 2.14 and 2.16 Å; nearest metal Ga at 2.91 Å", "moved_from_there_Å": 0.32, "in_the_perfect_film_in_r²SCAN": {"C_Q_MHz": 10.0, "η": 0.1}, "C_Q_MHz": {"r²SCAN": 46.9, "LAK": 48.2, "HSE06": 47.2}, "η": {"r²SCAN": 0.15, "LAK": 0.14, "HSE06": 0.17}}], "other_atoms_within_4_Å": {"columns": "the atom (and its neighbours), its distance from the defect in Å, C_Q in MHz in the perfect film in r²SCAN, the same here in r²SCAN, LAK and HSE06, and η here in r²SCAN", "rows": ["Zn 42 (4 O, was 5 O) 2.10 -19.3 24.8 25.2 25.3 0.68", "O 84 (In2Ga) 2.26 -1.21 3.72 3.55 3.88 0.60", "In 14 (5 O, was 6 O) 2.36 210 225 223 238 0.64", "Ga 32 (4 O, was 5 O) 2.41 21.4 -14.3 -14.4 -15.0 0.88", "O 132 (Ga2Zn2) 2.57 3.72 -3.34 -3.25 -3.44 0.80", "O 123 (InZn3) 2.86 1.79 2.24 2.22 2.21 0.51", "O 151 (Zn4) 2.92 -3.29 -2.67 -2.52 -2.77 0.76", "O 143 (GaZn4) 2.95 -1.56 -1.37 1.29 -1.46 0.80", "O 146 (Zn4) 2.99 -2.60 -1.82 -1.71 -1.89 0.71", "Zn 57 (5 O) 3.33 -22.0 -19.4 -19.6 -19.9 0.74", "O 81 (InZn3) 3.37 2.31 2.59 2.47 2.65 0.80", "Zn 51 (5 O) 3.41 16.9 25.7 26.3 26.0 0.42", "O 91 (InZn2, was InZn3) 3.48 3.07 2.72 2.54 2.86 0.89", "O 142 (InZn3) 3.55 -3.38 -3.20 -3.06 -3.24 0.31", "O 94 (InGa2Zn) 3.56 -2.17 2.25 2.14 2.35 0.64", "O 155 (InGaZn2) 3.60 2.21 1.83 -1.67 1.95 0.93", "Zn 56 (4 O) 3.66 16.5 15.9 16.4 16.3 0.80", "Zn 43 (4 O) 3.78 19.8 23.6 24.0 24.3 0.64", "Zn 44 (4 O) 3.83 20.3 21.9 22.4 22.3 0.64", "Zn 53 (4 O) 3.88 -27.9 -31.0 -31.3 -32.7 0.71", "Zn 41 (4 O) 3.95 23.4 21.4 21.8 21.5 0.32"]}, "run_times": ["r²SCAN ground state, with core levels and field gradients, in VASP, 2 runs (161 to 162 atoms): 621 to 672 s each on 16 vCPUs (Intel Xeon).", "LAK ground state, with core levels and field gradients, in VASP (161 atoms): 652 s on 16 vCPUs (Intel Xeon).", "HSE06 ground state, with core levels and field gradients, in VASP (161 atoms): 2,064 s on 16 vCPUs (Intel Xeon)."]}